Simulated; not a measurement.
{"formula": "ZrOS", "space_group": "P4/nmm", "property": "band gap under pressure", "method": {"name": "r²SCAN, from cells of slightly less and more volume with the shape and atoms relaxed, at 0 K", "program": "dft", "known_error": "In our tests of r²SCAN on nine mostly stiff crystals without moments, the gap's dE/d ln V was on average 1.0 eV from the measured one and its dE/dP 7 meV per GPa, though a soft crystal's error per GPa can be many times that."}, "notes": ["The remaining notes are on the crystal's structure and ground state.", "A real form can lie above another if it is made at high pressure or temperature. DFT can also misrank two forms, as r²SCAN puts rutile above anatase, and hcp Co above bcc.", "The gap in r²SCAN is typically 20 to 30% too narrow, by our tests."], "caution": "The crystal's structure or ground state is in some doubt; see the notes after the results.", "values": {"gap_slope_with_pressure_meV_per_GPa": -19.5, "gap_slope_with_log_volume_eV": 3.49, "least_direct_gap_slope_with_log_volume_eV": 3.49, "hydrostatic_bulk_modulus_GPa": 179}, "structure": {"origin_choice": 2, "cell": {"a": 3.601, "c": 6.377}, "sites": [["Zr", "2c", 0.25, 0.25, 0.1958], ["O", "2a", 0.75, 0.25, 0], ["S", "2c", 0.25, 0.25, 0.6288]], "relaxed_in": "r²SCAN", "starting_structure": "a calculated one from the Materials Project"}, "ground_state": {"method": "r²SCAN", "program": "dft", "energy_above_hull_meV_per_atom": 29, "band_gap_eV": 1.19, "magnetic_order": "none"}, "notes_on_the_results": {"notes": ["With 2% less and more volume (steps of 0.02 in ln V), and the shape and atoms relaxed, the pressure changes by +3.75 and −3.42 GPa, which is a bulk modulus of 179 GPa. Each 1% of volume changes a by 0.31% and c by 0.38%.", "The r²SCAN gap changes by −72 meV when squeezed and by +68 meV when stretched, so dE/d ln V is 3.49 eV and dE/dP is −19.5 meV per GPa.", "The gap stays direct, so the least direct gap has nearly the same slope.", "The remaining notes are on the crystal's structure and ground state.", "The crystal lies 29 meV per atom above another structure of this formula, a measured one (COD 9009070) in space group P2_13."]}, "run_times": {"this_property": ["r²SCAN relaxation in a fixed cell, 5 runs (6 atoms, 400 k-points): from 7 s (3 steps) to 14 s (4 steps) on 4 vCPUs (AMD EPYC), summing to 52 s.", "r²SCAN single point with band energies, 3 runs (6 atoms): from 8 s (128 k-points, bands at 45 k-points) to 10 s (100 k-points, bands at 45 k-points) on 4 vCPUs (AMD EPYC), summing to 26 s.", "Together these used 5.2 vCPU-minutes."]}}